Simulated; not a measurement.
{"formula": "RbNaTl2Br8", "space_group": "I-4", "property": "relaxed structure and formation energy", "method": {"name": "r²SCAN+rVV10", "program": "dft"}, "notes": ["A learned potential took the relaxation's first steps, and DFT finished it. No distortion of lower symmetry was looked for, except any that an order of spins or orbitals brings, so the crystal may be unstable against one.", "The values with spin–orbit coupling rest on a further run, with no atom moved. All the others leave it out.", "The hull is built from a list of measured and predicted phases of these elements, in the same method. Most of those were relaxed by a learned potential and then loosely by DFT, which in a few left the potential's cell as it was.", "Without spin–orbit coupling, which lowers free atoms of Tl, Pb, Bi and Po, the cohesive energy is too high.", "A label such as Tl1 counts that element's sites, in the structure's order.", "The formation energy is relative to bcc Rb, bcc Na, hcp Tl and solid Br₂.", "Our list of phases has no other structure of this formula, so none was compared.", "The gap of a halide in r²SCAN+rVV10 is typically 25 to 35% too narrow, by our tests."], "values": {"formation_energy_eV_per_atom": -1.012, "energy_above_hull_meV_per_atom": 23, "cohesive_energy_eV_per_atom": 2.56, "band_gap_eV": 1.84, "gap_is_direct": true, "least_direct_gap_eV": 1.84, "density_g_per_cm3": 4.7, "volume_Å3_per_atom": 34.05, "magnetic_order": "none", "formation_energy_with_spin_orbit_eV_per_atom": -1.003, "band_gap_with_spin_orbit_eV": 1.77, "least_direct_gap_with_spin_orbit_eV": 1.77, "dimensions_of_bonding": 3, "is_polar": false, "nearest_neighbours_Å": {"Tl–Br": 2.6, "Na–Br": 3.12, "Rb–Br": 3.32}, "neighbours": {"Rb": "8 Br (4 at 3.32 and 4 at 3.46 Å) [RbBr₈ triangular dodecahedron]", "Na": "8 Br (4 at 3.12 and 4 at 3.32 Å) [NaBr₈ triangular dodecahedron]", "Tl1": "4 Br at 2.60 Å [TlBr₄ tetrahedron]", "Tl2": "4 Br at 2.61 Å [TlBr₄ tetrahedron, angles 104 to 120°]", "Br1": "1 Tl at 2.60 Å, 1 Na at 3.32 Å and 1 Rb at 3.32 Å", "Br2": "1 Tl at 2.61 Å, 1 Na at 3.12 Å and 1 Rb at 3.46 Å"}, "lowest_mixture_of_other_formulas": [{"formula": "TlBr3", "space_group": "C2/m", "share_of_atoms": 0.444, "formation_energy_eV_per_atom": -0.577, "structure_is_by_analogy": true}, {"formula": "Rb3Tl2Br9", "space_group": "P2_1/c", "share_of_atoms": 0.389, "formation_energy_eV_per_atom": -1.229, "structure_is_by_analogy": true}, {"formula": "NaBr", "space_group": "Fm-3m", "share_of_atoms": 0.167, "formation_energy_eV_per_atom": -1.8, "structure_is_from": "the Materials Project"}], "energy_above_that_mixture_meV_per_atom": 23}, "structure": {"cell": {"a": 7.124, "c": 16.105}, "sites": [["Rb", "2a", 0, 0, 0], ["Na", "2c", 0, 0.5, 0.25], ["Tl", "2b", 0, 0, 0.5], ["Tl", "2d", 0, 0.5, 0.75], ["Br", "8g", 0.1659, 0.25, 0.4077], ["Br", "8g", 0.1817, 0.7611, 0.8308]], "relaxed_in": "r²SCAN+rVV10", "before_relaxation": {"source": "a calculated one from the Alexandria database", "space_group": "I-4", "cell": {"a": 7.26, "c": 17.207}, "sites": [["Rb", "2a", 0, 0, 0], ["Na", "2c", 0, 0.5, 0.25], ["Tl", "2b", 0, 0, 0.5], ["Tl", "2d", 0, 0.5, 0.75], ["Br", "8g", 0.1588, 0.2508, 0.412], ["Br", "8g", 0.1761, 0.762, 0.8269]]}}, "notes_on_the_results": {"notes": ["Through its 8 Br, Na shares corners with 8 Tl. Through its 4 Br, each Tl shares corners with 4 Na. That count leaves out Rb.", "No moments survive from a start with parallel spins.", "The band gap is direct, at Γ."], "on_the_method": {"known_error": "On compounds with a large volume per atom in our tests, it missed measured formation enthalpies by 0.06 eV per atom and volumes by 1.7% on average. Its competing phases and elements may have used any of our builds. Put on one zero, their energies agreed within 0.13 meV per atom in nine of ten, but about one magnetic run in fifty ended in another state."}}, "run_times": {"relaxation_and_ground_state": ["The learned potential PET-MAD, first guess at the structure, which DFT may not use (12 atoms): 14 s on 4 vCPUs (AMD EPYC).", "r²SCAN+rVV10 single point, 3 runs (12 atoms): from 10 s (16 k-points) to 27 s (128 k-points) on 4 vCPUs (Intel Xeon), summing to 58 s.", "r²SCAN+rVV10 relaxation (12 atoms, 32 k-points, 7 steps): 12 s on 16 vCPUs (Intel Xeon).", "r²SCAN+rVV10 single point with band energies, 2 runs (12 atoms, 32 k-points): 13 s (bands at 3 k-points) and 25 s (bands at 24 k-points) on 4 vCPUs (Intel Xeon).", "r²SCAN+rVV10+SOC single point with band energies (12 atoms, 16 k-points, bands at 8 k-points): 18 s on 16 vCPUs (Intel Xeon).", "Together these used 15 vCPU-minutes."]}}